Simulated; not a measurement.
{"material": "Al₀.₄₃₇₅Ga₀.₅₆₂₅N/In₀.₁₂₅Al₀.₈₇₅N on GaN(0001)", "family": "junctions of wurtzite nitrides and oxides", "design": {"substrate": "GaN", "face": "0001", "first": "Al0.4375Ga0.5625N", "second": "In0.125Al0.875N"}, "junction": "Al₀.₄₃₇₅Ga₀.₅₆₂₅N/In₀.₁₂₅Al₀.₈₇₅N on GaN(0001)", "substrate": "GaN", "face": "0001", "method": "VASP. Each layer is strained to the substrate's lattice and relaxed in r²SCAN+rVV10. Its band edges are HSE06's, plus the shift that spin–orbit coupling gives the valence edge in r²SCAN. A superlattice of the two, relaxed in r²SCAN, lines them up. An alloy's conduction edge is the centre of its lowest unfolded valley.", "check_against_measurements": {"summary": "Against ten measured wurtzite junctions, all with GaN or ZnO as one side, changes in the barrier for holes were worse than predicting none. That comes from ScAlN on GaN, which missed a second-hand value (Jin et al., 2020, as quoted by Lonergan et al., 2026) by 0.79 eV. Our DFT code gives the same barrier within 0.01, and the cause is unchecked. Scandium was left out of these rules after that was seen. The other nine missed by 0.07 on average, where their measured barriers average only 0.11 and none is over 0.25, so they miss the bar too. Of four barriers for electrons, two came out at about half the measured value, and one at over twice it. Larger barriers are unchecked, and the gaps weren't scored.", "properties": {"barrier for electrons": {"bar": "missed, with only four measured junctions against the six needed, which were 0.18 eV off on barriers that average 0.33", "least_change_taken_as_resolved": "0.35 eV"}, "barrier for holes": {"bar": "missed, with an error in a change of 0.25 eV, or 0.09 without one junction with scandium, where predicting no change has 0.17 and the bar is half of that", "least_change_taken_as_resolved": "0.35 eV"}}, "failed": {"barrier for holes, counting one junction with scandium, which was then left out of the family": "an error in a change of 0.25 eV, against a bar of 0.09 and 0.17 for predicting no change"}}, "limits": "The atoms are at rest and the interfaces abrupt. Each layer is taken as coherent and uniform, whether or not it could be grown so. This method's gaps are mostly too small, by up to about 0.3 eV in cubic III–V compounds, 0.5 in cubic II–VI ones and 0.9 in ZnO, so it can close a narrow gap that is really open. On this polar face the layers' polarisation gives them fields. The barriers are the steps at the interfaces, without those. An alloy's small cell can split its top valence bands without any strain, which lifts its valence edge. The small cell also mixes the valleys, so the conduction edge can lie 0.3 eV above the cell's lowest level, and is then uncertain by about 0.1. The line-up is the mean over two cuts of the alloy's cell, of which the first is shown.", "definition": "A barrier is the step in energy that a carrier meets in passing from the first layer into the second, as the mean of the superlattice's two interfaces. For electrons it is the second layer's conduction edge less the first's, and for holes the first layer's valence edge less the second's.", "barriers_eV": {"HSE06": {"electrons": 0.136, "holes": 0.2}, "HSE06 with spin–orbit coupling": {"electrons": 0.136, "holes": 0.2}}, "alignment_as_calculated": "of type I, with both carriers in the first layer, though its smaller barrier is near enough to zero for the method's error to change the type", "fields_along_0001_in_the_superlattices_layers_MV_per_cm": [-1.6, 1.8], "first_layer": {"material": "Al0.4375Ga0.5625N", "cell": "one special quasirandom structure of 32 atoms", "unstrained_a_by_Vegards_law_A": 3.147, "mean_strain_in_plane_percent": 1.11, "strain_along_growth_axis_percent": -0.41, "mean_tensile_stress_in_plane_GPa": 5.3, "mean_bond_lengths_A": {"Al–N": 1.905, "Ga–N": 1.956}, "band_gap_eV": {"HSE06": 4.002, "HSE06 with spin–orbit coupling": 4.003}, "HSE06_valleys_above_conduction_edge_eV": {"Γ": [0.0], "U": [1.68, 1.68, 1.68], "M": [2.38, 2.34, 2.36], "K": [2.34]}, "r2SCAN_splitting_of_top_two_valence_bands_by_strain_and_the_cells_low_symmetry_eV": 0.102, "structure_before_relaxing": {"cell_A": [[6.364, 0.0, 0.0], [-3.182, 5.511, 0.0], [0.0, 0.0, 10.111]], "symbols": ["Al", "N", "Al", "N", "Ga", "N", "Ga", "N", "Al", "N", "Al", "N", "Ga", "N", "Ga", "N", "Ga", "N", "Ga", "N", "Al", "N", "Ga", "N", "Ga", "N", "Al", "N", "Ga", "N", "Al", "N"], "positions_A": [[0.0, 1.837, 1.264], [0.0, 1.837, 3.16], [1.591, 0.919, 3.792], [1.591, 0.919, 0.632], [0.0, 1.837, 6.319], [0.0, 1.837, 8.215], [1.591, 0.919, 8.847], [1.591, 0.919, 5.687], [-1.591, 4.593, 1.264], [-1.591, 4.593, 3.16], [0.0, 3.674, 3.792], [0.0, 3.674, 0.632], [-1.591, 4.593, 6.319], [-1.591, 4.593, 8.215], [0.0, 3.674, 8.847], [0.0, 3.674, 5.687], [3.182, 1.837, 1.264], [3.182, 1.837, 3.16], [4.773, 0.919, 3.792], [4.773, 0.919, 0.632], [3.182, 1.837, 6.319], [3.182, 1.837, 8.215], [4.773, 0.919, 8.847], [4.773, 0.919, 5.687], [1.591, 4.593, 1.264], [1.591, 4.593, 3.16], [3.182, 3.674, 3.792], [3.182, 3.674, 0.632], [1.591, 4.593, 6.319], [1.591, 4.593, 8.215], [3.182, 3.674, 8.847], [3.182, 3.674, 5.687]]}, "structure_after_relaxing": {"cell_A": [[6.364, 0.0, 0.0], [-3.182, 5.511, 0.0], [0.0, 0.0, 10.137]], "symbols": ["Al", "N", "Al", "N", "Ga", "N", "Ga", "N", "Al", "N", "Al", "N", "Ga", "N", "Ga", "N", "Ga", "N", "Ga", "N", "Al", "N", "Ga", "N", "Ga", "N", "Al", "N", "Ga", "N", "Al", "N"], "positions_A": [[0.004, 1.837, 1.272], [0.036, 1.854, 3.171], [1.59, 0.916, 3.771], [1.558, 0.897, 0.693], [0.008, 1.84, 6.3], [0.004, 1.841, 8.246], [1.594, 0.918, 8.867], [1.627, 0.935, 5.672], [-1.596, 4.592, 1.271], [-1.597, 4.593, 3.182], [-0.005, 3.673, 3.758], [-0.037, 3.655, 0.704], [-1.592, 4.592, 6.301], [-1.624, 4.574, 8.258], [-0.006, 3.675, 8.879], [-0.002, 3.676, 5.651], [3.18, 1.845, 1.264], [3.147, 1.861, 3.213], [4.774, 0.922, 3.787], [4.807, 0.941, 0.676], [3.174, 1.842, 6.308], [3.175, 1.878, 8.216], [4.767, 0.924, 8.853], [4.738, 0.937, 5.739], [1.601, 4.588, 1.263], [1.597, 4.553, 3.218], [3.188, 3.675, 3.786], [3.222, 3.694, 0.616], [1.592, 4.583, 6.311], [1.621, 4.569, 8.273], [3.185, 3.67, 8.855], [3.184, 3.634, 5.678]]}}, "second_layer": {"material": "In0.125Al0.875N", "cell": "one special quasirandom structure of 32 atoms", "unstrained_a_by_Vegards_law_A": 3.157, "mean_strain_in_plane_percent": 0.79, "strain_along_growth_axis_percent": -0.35, "mean_tensile_stress_in_plane_GPa": 3.5, "mean_bond_lengths_A": {"Al–N": 1.909, "In–N": 2.1}, "band_gap_eV": {"HSE06": 4.338, "HSE06 with spin–orbit coupling": 4.338}, "HSE06_valleys_above_conduction_edge_eV": {"Γ": [0.0], "U": [1.48, 1.49, 1.48], "K": [1.84], "M": [2.26, 2.24, 2.26]}, "r2SCAN_splitting_of_top_two_valence_bands_by_strain_and_the_cells_low_symmetry_eV": 0.122, "structure_before_relaxing": {"cell_A": [[6.364, 0.0, 0.0], [-3.182, 5.511, 0.0], [0.0, 0.0, 10.078]], "symbols": ["In", "N", "Al", "N", "Al", "N", "Al", "N", "Al", "N", "In", "N", "Al", "N", "Al", "N", "Al", "N", "Al", "N", "Al", "N", "Al", "N", "Al", "N", "Al", "N", "Al", "N", "Al", "N"], "positions_A": [[0.0, 1.837, 1.26], [0.0, 1.837, 3.149], [1.591, 0.919, 3.779], [1.591, 0.919, 0.63], [0.0, 1.837, 6.299], [0.0, 1.837, 8.189], [1.591, 0.919, 8.818], [1.591, 0.919, 5.669], [-1.591, 4.593, 1.26], [-1.591, 4.593, 3.149], [0.0, 3.674, 3.779], [0.0, 3.674, 0.63], [-1.591, 4.593, 6.299], [-1.591, 4.593, 8.189], [0.0, 3.674, 8.818], [0.0, 3.674, 5.669], [3.182, 1.837, 1.26], [3.182, 1.837, 3.149], [4.773, 0.919, 3.779], [4.773, 0.919, 0.63], [3.182, 1.837, 6.299], [3.182, 1.837, 8.189], [4.773, 0.919, 8.818], [4.773, 0.919, 5.669], [1.591, 4.593, 1.26], [1.591, 4.593, 3.149], [3.182, 3.674, 3.779], [3.182, 3.674, 0.63], [1.591, 4.593, 6.299], [1.591, 4.593, 8.189], [3.182, 3.674, 8.818], [3.182, 3.674, 5.669]]}, "structure_after_relaxing": {"cell_A": [[6.364, 0.0, 0.0], [-3.182, 5.511, 0.0], [0.0, 0.0, 10.091]], "symbols": ["In", "N", "Al", "N", "Al", "N", "Al", "N", "Al", "N", "In", "N", "Al", "N", "Al", "N", "Al", "N", "Al", "N", "Al", "N", "Al", "N", "Al", "N", "Al", "N", "Al", "N", "Al", "N"], "positions_A": [[-0.0, 1.823, 1.212], [-0.0, 1.698, 3.331], [1.598, 0.904, 3.81], [1.73, 0.857, 0.556], [-0.0, 1.807, 6.335], [-0.0, 1.82, 8.252], [1.617, 0.911, 8.773], [1.601, 0.899, 5.729], [-1.598, 4.612, 1.183], [-1.717, 4.679, 3.086], [0.0, 3.72, 3.814], [0.0, 3.822, 0.577], [-1.614, 4.589, 6.344], [-1.616, 4.591, 8.229], [0.0, 3.694, 8.759], [-0.0, 3.671, 5.941], [3.182, 1.826, 1.23], [3.182, 1.835, 3.18], [4.766, 0.904, 3.81], [4.634, 0.857, 0.556], [3.182, 1.84, 6.282], [3.182, 1.85, 8.177], [4.747, 0.911, 8.773], [4.763, 0.899, 5.729], [1.598, 4.612, 1.183], [1.717, 4.679, 3.086], [3.182, 3.693, 3.738], [3.182, 3.661, 0.63], [1.614, 4.589, 6.344], [1.616, 4.591, 8.229], [3.182, 3.663, 8.812], [3.182, 3.676, 5.674]]}}, "superlattice_before_relaxing": {"cell_A": [[6.364, 0.0, 0.0], [-3.182, 5.511, 0.0], [0.0, 0.0, 30.341]], "symbols": ["Al", "N", "Al", "N", "Ga", "N", "Ga", "N", "Al", "N", "Al", "N", "Ga", "N", "Ga", "N", "Ga", "N", "Ga", "N", "Al", "N", "Ga", "N", "Ga", "N", "Al", "N", "Ga", "N", "Al", "N", "Al", "N", "Al", "N", "Al", "N", "Al", "N", "Ga", "N", "Ga", "N", "Ga", "N", "Al", "N", "In", "N", "Al", "N", "Al", "N", "Al", "N", "Al", "N", "In", "N", "Al", "N", "Al", "N", "Al", "N", "Al", "N", "Al", "N", "Al", "N", "Al", "N", "Al", "N", "Al", "N", "Al", "N", "In", "N", "Al", "N", "Al", "N", "In", "N", "Al", "N", "Al", "N", "Al", "N", "Al", "N"], "positions_A": [[0.004, 1.837, 1.272], [0.036, 1.854, 3.171], [1.59, 0.916, 3.771], [1.558, 0.897, 0.693], [0.008, 1.84, 6.3], [0.004, 1.841, 8.246], [1.594, 0.918, 8.867], [1.627, 0.935, 5.672], [-1.596, 4.592, 1.271], [-1.597, 4.593, 3.182], [-0.005, 3.673, 3.758], [-0.037, 3.655, 0.704], [-1.592, 4.592, 6.301], [-1.624, 4.574, 8.258], [-0.006, 3.675, 8.879], [-0.002, 3.676, 5.651], [3.18, 1.845, 1.264], [3.147, 1.861, 3.213], [4.774, 0.922, 3.787], [4.807, 0.941, 0.676], [3.174, 1.842, 6.308], [3.175, 1.878, 8.216], [4.767, 0.924, 8.853], [4.738, 0.937, 5.739], [1.601, 4.588, 1.263], [1.597, 4.553, 3.218], [3.188, 3.675, 3.786], [3.222, 3.694, 0.616], [1.592, 4.583, 6.311], [1.621, 4.569, 8.273], [3.185, 3.67, 8.855], [3.184, 3.634, 5.678], [0.004, 1.837, 11.409], [0.036, 1.854, 13.307], [1.59, 0.916, 13.907], [1.558, 0.897, 10.829], [-1.596, 4.592, 11.408], [-1.597, 4.593, 13.318], [-0.005, 3.673, 13.894], [-0.037, 3.655, 10.84], [3.18, 1.845, 11.401], [3.147, 1.861, 13.349], [4.774, 0.922, 13.923], [4.807, 0.941, 10.812], [1.601, 4.588, 11.399], [1.597, 4.553, 13.354], [3.188, 3.675, 13.922], [3.222, 3.694, 10.752], [-0.0, 1.823, 16.417], [-0.0, 1.698, 18.536], [1.598, 0.904, 19.015], [1.73, 0.857, 15.761], [-0.0, 1.807, 21.54], [-0.0, 1.82, 23.457], [1.617, 0.911, 23.978], [1.601, 0.899, 20.934], [-1.598, 4.612, 16.388], [-1.717, 4.679, 18.29], [-0.0, 3.72, 19.018], [-0.0, 3.822, 15.782], [-1.614, 4.589, 21.549], [-1.616, 4.591, 23.434], [-0.0, 3.694, 23.964], [-0.0, 3.671, 21.146], [3.182, 1.826, 16.434], [3.182, 1.835, 18.385], [4.766, 0.904, 19.015], [4.634, 0.857, 15.761], [3.182, 1.84, 21.486], [3.182, 1.85, 23.382], [4.747, 0.911, 23.978], [4.763, 0.899, 20.934], [1.598, 4.612, 16.388], [1.717, 4.679, 18.29], [3.182, 3.693, 18.943], [3.182, 3.661, 15.835], [1.614, 4.589, 21.549], [1.616, 4.591, 23.434], [3.182, 3.663, 24.016], [3.182, 3.676, 20.879], [-0.0, 1.823, 26.508], [-0.0, 1.698, 28.627], [1.598, 0.904, 29.106], [1.73, 0.857, 25.852], [-1.598, 4.612, 26.479], [-1.717, 4.679, 28.381], [-0.0, 3.72, 29.109], [-0.0, 3.822, 25.873], [3.182, 1.826, 26.525], [3.182, 1.835, 28.476], [4.766, 0.904, 29.106], [4.634, 0.857, 25.852], [1.598, 4.612, 26.479], [1.717, 4.679, 28.381], [3.182, 3.693, 29.034], [3.182, 3.661, 25.926]]}, "superlattice_after_relaxing": {"cell_A": [[6.364, 0.0, 0.0], [-3.182, 5.511, 0.0], [0.0, 0.0, 30.341]], "symbols": ["Al", "N", "Al", "N", "Ga", "N", "Ga", "N", "Al", "N", "Al", "N", "Ga", "N", "Ga", "N", "Ga", "N", "Ga", "N", "Al", "N", "Ga", "N", "Ga", "N", "Al", "N", "Ga", "N", "Al", "N", "Al", "N", "Al", "N", "Al", "N", "Al", "N", "Ga", "N", "Ga", "N", "Ga", "N", "Al", "N", "In", "N", "Al", "N", "Al", "N", "Al", "N", "Al", "N", "In", "N", "Al", "N", "Al", "N", "Al", "N", "Al", "N", "Al", "N", "Al", "N", "Al", "N", "Al", "N", "Al", "N", "Al", "N", "In", "N", "Al", "N", "Al", "N", "In", "N", "Al", "N", "Al", "N", "Al", "N", "Al", "N"], "positions_A": [[0.004, 1.8, 1.282], [0.032, 1.824, 3.184], [1.588, 0.909, 3.787], [1.568, 0.872, 0.658], [0.007, 1.836, 6.3], [0.004, 1.84, 8.247], [1.591, 0.916, 8.867], [1.629, 0.932, 5.685], [-1.611, 4.591, 1.315], [-1.614, 4.59, 3.215], [-0.009, 3.658, 3.741], [-0.038, 3.649, 0.881], [-1.59, 4.586, 6.298], [-1.623, 4.573, 8.258], [-0.007, 3.674, 8.877], [-0.005, 3.667, 5.644], [3.179, 1.835, 1.25], [3.143, 1.854, 3.211], [4.769, 0.916, 3.803], [4.797, 0.918, 0.645], [3.172, 1.835, 6.32], [3.174, 1.875, 8.226], [4.769, 0.922, 8.853], [4.733, 0.933, 5.753], [1.618, 4.587, 1.306], [1.606, 4.549, 3.25], [3.185, 3.663, 3.808], [3.225, 3.693, 0.595], [1.586, 4.575, 6.309], [1.618, 4.568, 8.274], [3.184, 3.671, 8.844], [3.182, 3.623, 5.696], [0.004, 1.845, 11.418], [0.037, 1.869, 13.33], [1.611, 0.915, 13.875], [1.554, 0.901, 10.833], [-1.599, 4.592, 11.394], [-1.601, 4.594, 13.3], [-0.005, 3.705, 13.895], [-0.037, 3.657, 10.839], [3.18, 1.856, 11.38], [3.147, 1.881, 13.321], [4.753, 0.923, 13.891], [4.811, 0.945, 10.815], [1.603, 4.588, 11.386], [1.602, 4.554, 13.338], [3.189, 3.681, 13.918], [3.222, 3.701, 10.737], [0.012, 1.834, 16.434], [0.001, 1.706, 18.545], [1.597, 0.91, 19.023], [1.728, 0.859, 15.752], [-0.0, 1.809, 21.539], [0.001, 1.821, 23.449], [1.618, 0.912, 23.97], [1.602, 0.901, 20.934], [-1.599, 4.622, 16.398], [-1.72, 4.686, 18.295], [-0.004, 3.728, 19.027], [-0.001, 3.833, 15.793], [-1.614, 4.592, 21.55], [-1.616, 4.592, 23.427], [0.002, 3.696, 23.956], [0.0, 3.674, 21.147], [3.176, 1.837, 16.439], [3.177, 1.842, 18.386], [4.765, 0.909, 19.015], [4.641, 0.864, 15.819], [3.183, 1.842, 21.487], [3.184, 1.852, 23.376], [4.748, 0.912, 23.973], [4.762, 0.901, 20.929], [1.602, 4.613, 16.406], [1.717, 4.68, 18.3], [3.182, 3.698, 18.952], [3.186, 3.675, 15.832], [1.615, 4.592, 21.548], [1.618, 4.593, 23.426], [3.183, 3.665, 24.011], [3.183, 3.678, 20.879], [0.003, 1.825, 26.491], [0.003, 1.7, 28.601], [1.597, 0.899, 29.084], [1.733, 0.857, 25.836], [-1.594, 4.613, 26.463], [-1.714, 4.677, 28.356], [-0.003, 3.717, 29.101], [0.003, 3.823, 25.857], [3.183, 1.825, 26.513], [3.181, 1.833, 28.458], [4.769, 0.905, 29.079], [4.635, 0.856, 25.841], [1.598, 4.612, 26.47], [1.715, 4.674, 28.369], [3.188, 3.693, 29.01], [3.183, 3.661, 25.914]]}, "run_times": ["r²SCAN+rVV10 relaxation of a strained layer in VASP, 2 runs (32 atoms): 1,260 to 1,568 s each on 16 vCPUs (AMD EPYC, Intel Xeon).", "r²SCAN and HSE06 levels of a strained layer in VASP, 2 runs (32 atoms): 1,230 to 2,213 s each on 16 vCPUs (AMD EPYC).", "r²SCAN levels of a strained layer, without and with spin–orbit coupling, in VASP, 2 runs (32 atoms): 554 to 656 s each on 16 vCPUs (AMD EPYC, Intel Xeon).", "r²SCAN relaxation of the superlattice in VASP, 2 runs (96 atoms): 1,408 to 2,250 s each on 60 vCPUs (AMD EPYC)."]}